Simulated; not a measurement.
{"formula": "CaSb4Te7", "space_group": "P-3m1", "property": "spin–orbit splittings at the band edges", "method": {"name": "r²SCAN with spin–orbit coupling", "program": "dft", "known_error": "In our tests on 11 semiconductors with no atom heavier than tellurium, r²SCAN's split-off energies were typically 5% under the measured ones (in Carrier and Wei, arXiv:cond-mat/0403409), while its gaps are usually too narrow, and its spin splittings have had only one test against measurement (Sakano et al., arXiv:1205.3005)."}, "notes": ["The bands, and so the gap, were made self-consistent with spin–orbit coupling, with no atom moved.", "The remaining notes are on the crystal's structure and ground state.", "Without spin–orbit coupling, a narrow gap in r²SCAN+rVV10 of a compound of Sb, Te, Hg or Tl can be too wide as well as too narrow.", "With spin–orbit coupling a gap in r²SCAN+rVV10 is usually too narrow, so it needn't be nearer the real one than the gap without."], "values": {"r²SCAN_gap_without_the_coupling_eV": 0.47, "r²SCAN_gap_with_the_coupling_eV": 0.0}, "structure": {"cell": {"a": 4.317, "c": 24.433}, "sites": [["Ca", "1a", 0, 0, 0], ["Sb", "2d", "1/3", "2/3", 0.1604], ["Sb", "2d", "1/3", "2/3", 0.4197], ["Te", "1b", 0, 0, 0.5], ["Te", "2c", 0, 0, 0.2282], ["Te", "2d", "1/3", "2/3", 0.6491], ["Te", "2d", "1/3", "2/3", 0.9218]], "relaxed_in": "r²SCAN+rVV10", "starting_structure": "a calculated one, made by putting other elements into a structure from the Materials Project or the Crystallography Open Database and relaxing it with the learned potential PET-OMat"}, "ground_state": {"method": "r²SCAN+rVV10", "program": "dft", "energy_above_hull_meV_per_atom": 21, "magnetic_order": "none"}, "notes_on_the_results": {"notes": ["With the coupling any gap is under 0.05 eV in this functional, so there are no band edges to tell of.", "HSE06 with the coupling keeps a gap, of 0.16 eV."]}, "run_times": {"this_property": ["r²SCAN single point, 2 runs (12 atoms): 9 s (27 k-points) and 19 s (144 k-points) on 4 vCPUs (AMD EPYC).", "r²SCAN single point with band energies (12 atoms, 98 k-points, bands at 71 k-points): 15 s on 16 vCPUs (AMD EPYC).", "r²SCAN single point with band energies (12 atoms, 98 k-points, bands at 4 k-points): 14 s on 4 vCPUs (AMD EPYC).", "r²SCAN+SOC single point with band energies (12 atoms, 98 k-points, with a search for the band edges over many further k-points): 19 s on 16 vCPUs (AMD EPYC).", "Together these used 12 vCPU-minutes."]}}